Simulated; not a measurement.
{"formula": "Zr12PdZn3", "space_group": "P4/mmm", "property": "Bader charges", "method": {"name": "r²SCAN, with Bader's analysis of the density", "program": "our DFT code", "known_error": "In our tests on over 100 crystals, our DFT code's and VASP's mean charges of an element differed by 0.01 e in the median, and by about 0.3 e at most, in perchlorates, where our DFT code's match a calculation with all the electrons."}, "notes": ["Sites are numbered by element in the order of the structure's list, and are given only where an element's atoms differ by 0.05 e or more.", "A Bader charge is not an oxidation state: in a salt it's usually smaller, and in an alloy it also counts how the atoms share the space.", "Our own script averages the atoms' charges, and gives any maximum of the density on a bond between two like atoms of a non-metal or metalloid to those atoms.", "Electrons between the atoms, as in an electride, count as an atom's unless the density has a maximum there."], "values": {"mean_charges_e": {"Zr": 0.51, "Pd": -1.95, "Zn": -1.39}, "charges_of_unlike_sites_e": {"Zr1": 0.72, "Zr2": 0.47, "Zr3": 0.47, "Zr4": 0.53, "Zr5": 0.46}, "mean_basin_volumes_Å3": {"Zr": 19.4, "Pd": 26.9, "Zn": 22.7}}, "structure": {"cell": {"a": 4.324, "c": 17.497}, "sites": [["Zr", "1a", 0, 0, 0], ["Zr", "1b", 0, 0, 0.5], ["Zr", "2g", 0, 0, 0.2501], ["Zr", "4i", 0, 0.5, 0.1271], ["Zr", "4i", 0, 0.5, 0.3758], ["Pd", "1c", 0.5, 0.5, 0], ["Zn", "1d", 0.5, 0.5, 0.5], ["Zn", "2h", 0.5, 0.5, 0.2509]], "relaxed_in": "r²SCAN", "starting_structure": "a calculated one from the Alexandria database"}, "ground_state": {"method": "r²SCAN", "program": "our DFT code", "energy_above_hull_meV_per_atom": 82, "magnetic_order": "none"}, "run_times": {"this_property": ["Our DFT code, r²SCAN single point with Bader charges (16 atoms, 676 k-points): 28 s on 16 vCPUs (Intel Xeon)."]}}